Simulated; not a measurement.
{"formula": "La2Pt3Ga", "space_group": "Fmmm", "property": "relaxed structure and formation energy", "method": {"name": "r²SCAN", "program": "our DFT code", "known_error": "On alloys and other crystals with few anions or none in our tests, it missed measured formation enthalpies by 0.05 eV per atom and volumes by 1.5% on average. Its competing phases and elements may have used any of our builds. Put on one zero, their energies agreed within 0.13 meV per atom in nine of ten, but about one magnetic run in fifty ended in another state."}, "notes": ["A learned potential took the relaxation's first steps, and DFT finished it. No distortion of lower symmetry was looked for, except any that an order of spins or orbitals brings, so the crystal may be unstable against one.", "The values with spin–orbit coupling rest on a further run, with no atom moved. All the others leave it out. In our tests on six compounds, our DFT code and VASP differed by 0.01 eV per atom on average in the coupling's effect on the formation energy.", "The hull is built from a list of measured and predicted phases of these elements, in the same method. Most of those were relaxed by a learned potential and then loosely by DFT, which in a few left the potential's cell as it was.", "In our tests the cohesive energies of 22 transition metals missed by 0.4 eV per atom on average, and a compound carries its elements' errors in proportion.", "The states at the Fermi level are averaged over about 0.1 eV.", "A label such as La1 counts that element's sites, in the structure's order.", "The formation energy is relative to double hcp La, fcc Pt and α-Ga.", "Our list of phases has no other structure of this formula, so none was compared."], "values": {"formation_energy_eV_per_atom": -1.131, "energy_above_hull_meV_per_atom": 41, "cohesive_energy_eV_per_atom": 5.75, "band_gap_eV": 0.0, "states_at_fermi_level_per_eV_per_atom": 0.55, "unenhanced_sommerfeld_coefficient_mJ_per_K2_per_mol_of_atoms": 1.31, "density_g_per_cm3": 11.34, "volume_Å3_per_atom": 22.77, "magnetic_order": "none", "formation_energy_with_spin_orbit_eV_per_atom": -1.102, "band_gap_with_spin_orbit_eV": 0.0, "states_at_fermi_level_with_spin_orbit_per_eV_per_atom": 0.57, "dimensions_of_bonding": 3, "is_polar": false, "nearest_neighbours_Å": {"Pt–Ga": 2.47, "La–Pt": 3.17}, "neighbours": {"La1": "8 Pt (4 at 3.17 and 4 at 3.25 Å), 4 Ga at 3.26 Å and 2 La at 3.98 Å", "La2": "10 Pt (2 at 3.22, 4 at 3.24 and 4 at 3.35 Å), 2 Ga at 3.26 Å and 1 La at 3.88 Å", "Pt1": "1 Ga at 2.48 Å, 2 Pt at 2.68 Å and 6 La (2 at 3.22 and 4 at 3.25 Å)", "Pt2": "1 Ga at 2.47 Å, 2 Pt at 2.66 and 2.68 Å and 6 La (2 at 3.17, 2 at 3.24 and 2 at 3.35 Å)", "Ga": "3 Pt (2 at 2.47 and 1 at 2.48 Å) and 6 La at 3.26 Å"}, "lowest_mixture_of_other_formulas": [{"formula": "LaPt2Ga", "space_group": "Pnma", "share_of_atoms": 0.667, "formation_energy_eV_per_atom": -1.121, "structure_is_from": "Alexandria"}, {"formula": "LaPt", "space_group": "Cmcm", "share_of_atoms": 0.333, "formation_energy_eV_per_atom": -1.273, "structure_is_from": "the Materials Project"}], "energy_above_that_mixture_meV_per_atom": 41}, "structure": {"cell": {"a": 7.951, "b": 9.053, "c": 15.186}, "sites": [["La", "8f", 0.25, 0.25, 0.25], ["La", "8g", 0.2443, 0, 0], ["Pt", "8i", 0, 0, 0.1689], ["Pt", "16m", 0, 0.2367, 0.4124], ["Ga", "8i", 0, 0, 0.3319]], "relaxed_in": "r²SCAN", "before_relaxation": {"source": "a calculated one from the Alexandria database", "space_group": "Fmmm", "cell": {"a": 7.891, "b": 9.115, "c": 15.331}, "sites": [["La", "8f", 0.25, 0.25, 0.25], ["La", "8g", 0.2442, 0, 0], ["Pt", "8i", 0, 0, 0.1689], ["Pt", "16m", 0, 0.2373, 0.4126], ["Ga", "8i", 0, 0, 0.332]]}}, "notes_on_the_results": {"notes": ["No lower state came from starting with parallel or opposed spins."]}, "run_times": {"relaxation_and_ground_state": ["The learned potential PET-MAD, first guess at the structure, which DFT may not use (12 atoms): 14 s on 4 vCPUs (AMD EPYC).", "Our DFT code, r²SCAN single point, 7 runs (12 atoms): from 14 s (128 k-points, light settings) to 34 s (128 k-points, spin-polarised, light settings) on 4 vCPUs (AMD EPYC), summing to 2.6 min.", "Our DFT code, r²SCAN single point, 5 runs: from 9 s (12 atoms, 360 k-points) to 29 s (24 atoms, 72 k-points, spin-polarised, light settings) on 16 vCPUs (AMD EPYC), summing to 99 s.", "Our DFT code, r²SCAN relaxation (12 atoms, 147 k-points, 6 steps): 19 s on 16 vCPUs (AMD EPYC).", "Our DFT code, r²SCAN single point with band energies (12 atoms, 189 k-points, bands at 137 k-points): 20 s on 16 vCPUs (AMD EPYC).", "Our DFT code, r²SCAN single point with density of states (12 atoms, 75 k-points, 600-point k-mesh for the density of states): 13 s on 16 vCPUs (AMD EPYC).", "Our DFT code, r²SCAN+SOC single point with density of states (12 atoms, 75 k-points, 600-point k-mesh for the density of states): 43 s on 16 vCPUs (AMD EPYC).", "Together these used 63 vCPU-minutes."]}}